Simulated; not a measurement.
{"material": "amorphous Ge₁₉Te₇₃Se₈", "family": "infrared chalcogenide glasses", "design": {"base": "Te", "second": "Ge", "second_percent": 19, "third": "Se", "third_percent": 8, "fourth": null, "fourth_percent": 0}, "nominal_atomic_percent": {"Ge": 19.0, "Se": 8.0, "Te": 73.0}, "method": "A learned potential (a NEP) cooled 6 melts of about 100 atoms (starting temperature 1200 K) at 0.7 K/ps, under 0.3 GPa, and another, PET-MAD, annealed them. r²SCAN+rVV10 then relaxed each glass's atoms and volume at 0 K. The melts were cooled under a load, which was chosen to bring six trial glasses near their measured densities. So fast a quench leaves more disorder than a real glass has, and the composition may really crystallise or unmix. VASP then calculated the cells in r²SCAN+rVV10 at one k-point, without spin. A cell counts as relaxed if no force is over 0.15 eV/Å. A learned potential proposes how the ions follow a strain or a field, and directions in which it slides are pinned. That can leave one cell's modulus a fifth too high. The moduli are Voigt's averages, an upper bound. Neighbours are counted within 0.4 Å of the sum of their covalent radii but not across four-membered rings, and their means are over the atoms. The mean bond length averages each kind of bond's median. The formation energy is from the elements' crystals and molecules, whose runs had their own cutoff and k-meshes, with no correction. The electrons' responses are plain r²SCAN's. The spectrum is of independent electrons on a finer mesh, with the empty bands raised by HSE06's shift. Tauc's line is fitted where α is 100,000 to 400,000 per cm. The index is at 1550 nm, from that spectrum alone. The index leaves out the defects' absorption, below the Tauc gap or under 0.25 eV in r²SCAN. A nearly gapless cell's index can be a fifth from the others'.", "check_against_measurements": {"summary": "Against measurements on chalcogenide films and glasses, this method's mean error, and its root-mean-square error in a change, were: density 3% low and 4% (32 cases, and 1 with no value); Young's modulus 14% low and 20% (32 cases); index 7% high and 11% (18 cases); dielectric constant κ 4% high and 24% (8 cases, and 2 with no value); Tauc gap 22% low and 29% (27 cases). Over amorphous materials of all sorts, they were 1% high and 2% for 50 bond lengths, and 1% high and 13% for 53 coordination numbers. Between like materials the Tauc gap did no better than predicting no change. There were too few cases to judge dielectric constant κ. No formation energy or thermal conductivity was compared.", "properties": {"density": {"bar": "met", "least_change_taken_as_resolved": "10%"}, "Young's modulus": {"bar": "missed, with an error in a change of 20%, against a bar of 13% and 44% for predicting no change", "least_change_taken_as_resolved": "22%"}, "refractive index": {"bar": "missed, with an error in a change of 11%, against a bar of 3.5% and 22% for predicting no change", "least_change_taken_as_resolved": "13%"}, "mean bond length": {"bar": "missed, with an error in a change of 2.7% among films, against a bar of 2% and 22% for predicting no change", "least_change_taken_as_resolved": "4%"}, "mean coordination number": {"bar": "missed, with an error in a change of 13% (15% among films), against a bar of 10% and 69% for predicting no change", "least_change_taken_as_resolved": "17%"}}, "failed": {"Tauc gap, between like materials": "an error in a change of 29%, against a bar of 9% and 24% for predicting no change"}}, "remarks": ["Tauc's line is fitted to the cells' mean r²SCAN spectrum of independent electrons, raised by that much, where α is 100,000 to 400,000 cm⁻¹."], "density_g_per_cm3": {"mean": 5.307, "standard_error": 0.035, "cells": 5}, "youngs_modulus_gpa": {"mean": 16.938, "standard_error": 1.043, "cells": 5}, "refractive_index": {"mean": 4.098, "standard_error": 0.053, "cells": 3}, "tauc_gap_ev": {"mean": 0.696, "standard_error": 0.012, "cells": 3}, "mean_coordination": {"mean": 2.48, "standard_error": 0.014, "cells": 5}, "mean_bond_length_angstrom": {"mean": 2.677, "standard_error": 0.005, "cells": 5}, "formation_energy_ev_per_atom": {"mean": 0.049, "standard_error": 0.003, "cells": 5}, "reuss_lower_bound_on_youngs_modulus_gpa": 15.07, "neighbours": {"Ge": {"Ge": {"number": 0.147, "median_distance_angstrom": 2.519}, "Se": {"number": 0.789, "median_distance_angstrom": 2.398}, "Te": {"number": 2.926, "median_distance_angstrom": 2.63}}, "Se": {"Ge": {"number": 1.875, "median_distance_angstrom": 2.398}, "Te": {"number": 0.175, "median_distance_angstrom": 2.578}}, "Te": {"Ge": {"number": 0.762, "median_distance_angstrom": 2.63}, "Te": {"number": 1.386, "median_distance_angstrom": 2.818}}}, "spectrum": {"note": "Near and below the gap it includes the defect states that so fast a quench leaves.", "photon_energy_ev": [0.2, 0.7, 1.2, 1.7, 2.2, 2.7, 3.2, 3.7], "epsilon_2": [0.0, 1.772, 6.324, 11.998, 14.768, 14.614, 12.502, 10.313]}, "notes_on_the_results": {"remarks": ["Cell 1 gave no response to a field. The electrons didn't reach self-consistency.", "Cell 3 gave no relaxation. The relaxation stalled.", "Cell 4 gave no response to a field. Its gap in r²SCAN is under 0.25 eV, which is too narrow for a finite field.", "HSE06's highest filled and lowest empty levels at Γ, which may be a defect's, lie 0.86, 0.82, 0.20 eV apart in the cells. It puts the six levels on each side of the gap 0.34 eV further apart, on average, than r²SCAN does.", "The cells' own indices are 4.020, 4.079, 4.210, and those cells' mean density is 5.274 g/cm³.", "These cells' mean spectrum absorbs at the index's wavelength (α is about 20,000 cm⁻¹), so that figure is the real part."]}, "run_times": ["melt and quench on a learned NEP in LAMMPS, and an anneal on PET-MAD-S 1.6, 6 runs (100 atoms): 1,108 to 1,295 s each on 4 vCPUs (AMD EPYC).", "r²SCAN+rVV10 relaxation in VASP, 6 runs (100 atoms): 608 to 2,190 s each on 16 vCPUs (AMD EPYC, Intel Xeon).", "r²SCAN response to a field in VASP, with no result, 2 runs: 103 to 4,425 s each on 16 vCPUs (AMD EPYC, Intel Xeon).", "r²SCAN+rVV10 elastic constants in VASP, 5 runs (100 atoms): 916 to 1,408 s each on 16 vCPUs (AMD EPYC, Intel Xeon).", "HSE06 levels in VASP, 3 runs (100 atoms): 209 to 375 s each on 16 vCPUs (AMD EPYC, Intel Xeon).", "r²SCAN optical spectrum in VASP, 3 runs (100 atoms): 430 to 522 s each on 16 vCPUs (Intel Xeon).", "r²SCAN response to a field in VASP (100 atoms): 1,775 s on 16 vCPUs (Intel Xeon).", "r²SCAN+rVV10 force constants in VASP (100 atoms): 620 s on 16 vCPUs (AMD EPYC)."]}